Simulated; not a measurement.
{"formula": "NiScAlO4", "space_group": "Imma", "property": "infrared spectrum", "method": {"name": "r²SCAN+U (U = 2.4 eV on Ni), from the harmonic vibrations at Γ and the Born charges, with those charges from Berry phases, and with the electronic permittivity in HSE06", "program": "dft", "known_error": "In our tests of r²SCAN on 200 measured infrared and Raman lines of 41 crystals, half of the frequencies were within 1.6% and nine in ten within 7%, soft ones worst, but no intensity was compared with a measurement; none of those tests was on a magnet."}, "notes": ["In our tests HSE06's electronic permittivity was 5% below the measured one in MnO, and 7 to 25% below PBEsol+U's in four oxides.", "By symmetry, the optical modes are 5Ag + 2B1g + 4B2g + 4B3g, seen in Raman spectra alone; 8B1u + 6B2u + 6B3u, seen in infrared spectra alone; and 4Au, seen in neither.", "Only a few kinds of bond are examined in naming a mode's motion, so it may also stretch others.", "The lines are at their harmonic, transverse frequencies. Stability away from Γ wasn't calculated. Intensities are areas, averaged over directions and for a mole of the formula as it's written. A relative one has the largest as 100, and is null where symmetry forbids the line. Brackets give the direction of the field that is absorbed. Only the main shares of the kinetic energy are given.", "The remaining notes are on the crystal's structure and ground state.", "In our tests on oxides of divalent Mn or Ni, the gap in r²SCAN with a U was mostly too narrow, by up to 1.8 eV.", "r²SCAN+U can choose the wrong magnetic order, or give one to a crystal that really has none."], "caution": "Some of these results are doubtful; see the notes after them.", "values": {"infrared_active_lines": 20, "strongest_line_cm-1": 644, "its_intensity_km_per_mol": 884, "total_intensity_km_per_mol": 5607, "highest_polar_longitudinal_frequency_cm-1": 809, "lines": [{"frequency_cm-1": 148, "symmetry": "Au", "relative_intensity": null, "raman_active": false, "kinetic_energy": "Ni 49%, Sc 41%"}, {"frequency_cm-1": 149, "symmetry": "B2u (∥ b)", "relative_intensity": 0, "raman_active": false, "kinetic_energy": "Sc 62%, Ni 27%"}, {"frequency_cm-1": 161, "symmetry": "B3u (∥ a)", "relative_intensity": 0, "raman_active": false, "kinetic_energy": "Ni 70%, Sc 20%"}, {"frequency_cm-1": 219, "symmetry": "B3u (∥ a)", "relative_intensity": 2, "raman_active": false, "kinetic_energy": "Ni 67%"}, {"frequency_cm-1": 220, "symmetry": "B1u (∥ c)", "relative_intensity": 0, "raman_active": false, "kinetic_energy": "Ni 76%, Sc 17%"}, {"frequency_cm-1": 225, "symmetry": "B2u (∥ b)", "relative_intensity": 3, "raman_active": false, "kinetic_energy": "Sc 64%"}, {"frequency_cm-1": 229, "symmetry": "Au", "relative_intensity": null, "raman_active": false, "kinetic_energy": "Sc 49%, Ni 49%"}, {"frequency_cm-1": 266, "symmetry": "B1u (∥ c)", "relative_intensity": 2, "raman_active": false, "kinetic_energy": "Ni 50%, Sc 27%"}, {"frequency_cm-1": 273, "symmetry": "B3g", "relative_intensity": null, "raman_active": true, "kinetic_energy": "O 59%, Al 41%", "motion": "shifts AlO₄ groups"}, {"frequency_cm-1": 290, "symmetry": "Ag", "relative_intensity": null, "raman_active": true, "kinetic_energy": "O 61%, Al 39%", "motion": "shifts AlO₄ groups"}, {"frequency_cm-1": 295, "symmetry": "B2g", "relative_intensity": null, "raman_active": true, "kinetic_energy": "O 76%, Al 24%", "motion": "stretches Ni–O"}, {"frequency_cm-1": 312, "symmetry": "B1g", "relative_intensity": null, "raman_active": true, "kinetic_energy": "O 100%", "motion": "turns AlO₄ groups"}, {"frequency_cm-1": 331, "symmetry": "B2u (∥ b)", "relative_intensity": 60, "raman_active": false, "kinetic_energy": "O 54%, Ni 29%", "motion": "stretches Ni–O"}, {"frequency_cm-1": 354, "symmetry": "B3u (∥ a)", "relative_intensity": 72, "raman_active": false, "kinetic_energy": "O 74%, Ni 16%", "motion": "stretches Ni–O"}, {"frequency_cm-1": 366, "symmetry": "B2g", "relative_intensity": null, "raman_active": true, "kinetic_energy": "O 70%, Al 30%"}, {"frequency_cm-1": 367, "symmetry": "B1u (∥ c)", "relative_intensity": 94, "raman_active": false, "kinetic_energy": "O 71%, Ni 18%", "motion": "stretches Ni–O"}, {"frequency_cm-1": 374, "symmetry": "Ag", "relative_intensity": null, "raman_active": true, "kinetic_energy": "O 84%, Al 16%", "motion": "bends AlO₄ groups"}, {"frequency_cm-1": 382, "symmetry": "B3g", "relative_intensity": null, "raman_active": true, "kinetic_energy": "O 90%", "motion": "turns AlO₄ groups"}, {"frequency_cm-1": 385, "symmetry": "B1u (∥ c)", "relative_intensity": 15, "raman_active": false, "kinetic_energy": "Sc 49%, Ni 21%, Al 17%"}, {"frequency_cm-1": 388, "symmetry": "Au", "relative_intensity": null, "raman_active": false, "kinetic_energy": "O 91%", "motion": "turns AlO₄ groups"}, {"frequency_cm-1": 389, "symmetry": "B3u (∥ a)", "relative_intensity": 21, "raman_active": false, "kinetic_energy": "O 83%", "motion": "turns AlO₄ groups"}, {"frequency_cm-1": 402, "symmetry": "B2u (∥ b)", "relative_intensity": 56, "raman_active": false, "kinetic_energy": "O 84%", "motion": "turns AlO₄ groups"}, {"frequency_cm-1": 404, "symmetry": "B1g", "relative_intensity": null, "raman_active": true, "kinetic_energy": "O 100%", "motion": "bends AlO₄ groups"}, {"frequency_cm-1": 467, "symmetry": "B1u (∥ c)", "relative_intensity": 4, "raman_active": false, "kinetic_energy": "O 64%, Sc 31%", "motion": "bends AlO₄ groups"}, {"frequency_cm-1": 474, "symmetry": "B2u (∥ b)", "relative_intensity": 30, "raman_active": false, "kinetic_energy": "O 38%, Al 31%, Sc 25%", "motion": "stretches Sc–O"}, {"frequency_cm-1": 478, "symmetry": "B3u (∥ a)", "relative_intensity": 0, "raman_active": false, "kinetic_energy": "Sc 39%, Al 37%, O 18%", "motion": "stretches Sc–O"}, {"frequency_cm-1": 489, "symmetry": "Au", "relative_intensity": null, "raman_active": false, "kinetic_energy": "O 98%", "motion": "bends AlO₄ groups"}, {"frequency_cm-1": 512, "symmetry": "B1u (∥ c)", "relative_intensity": 1, "raman_active": false, "kinetic_energy": "O 44%, Sc 38%, Al 17%", "motion": "stretches Sc–O"}, {"frequency_cm-1": 525, "symmetry": "B2g", "relative_intensity": null, "raman_active": true, "kinetic_energy": "O 85%", "motion": "bends AlO₄ groups"}, {"frequency_cm-1": 544, "symmetry": "Ag", "relative_intensity": null, "raman_active": true, "kinetic_energy": "O 85%, Al 15%", "motion": "bends AlO₄ groups"}, {"frequency_cm-1": 571, "symmetry": "B3g", "relative_intensity": null, "raman_active": true, "kinetic_energy": "O 74%, Al 26%", "motion": "bends AlO₄ groups"}, {"frequency_cm-1": 623, "symmetry": "B1u (∥ c)", "relative_intensity": 96, "raman_active": false, "kinetic_energy": "O 69%, Al 30%", "motion": "stretches Al–O antisymmetrically"}, {"frequency_cm-1": 628, "symmetry": "B2u (∥ b)", "relative_intensity": 75, "raman_active": false, "kinetic_energy": "O 68%, Al 31%", "motion": "stretches Al–O antisymmetrically"}, {"frequency_cm-1": 644, "symmetry": "B3u (∥ a)", "relative_intensity": 100, "raman_active": false, "kinetic_energy": "O 70%, Al 29%", "motion": "stretches Al–O antisymmetrically"}, {"frequency_cm-1": 650, "symmetry": "Ag", "relative_intensity": null, "raman_active": true, "kinetic_energy": "O 71%, Al 29%", "motion": "stretches Al–O antisymmetrically"}, {"frequency_cm-1": 661, "symmetry": "B3g", "relative_intensity": null, "raman_active": true, "kinetic_energy": "O 78%, Al 22%", "motion": "stretches Al–O antisymmetrically"}, {"frequency_cm-1": 671, "symmetry": "B2g", "relative_intensity": null, "raman_active": true, "kinetic_energy": "O 69%, Al 31%", "motion": "stretches Al–O antisymmetrically"}, {"frequency_cm-1": 691, "symmetry": "B1u (∥ c)", "relative_intensity": 0, "raman_active": false, "kinetic_energy": "O 95%", "motion": "stretches Al–O symmetrically"}, {"frequency_cm-1": 740, "symmetry": "Ag", "relative_intensity": null, "raman_active": true, "kinetic_energy": "O 99%", "motion": "stretches Al–O symmetrically"}]}, "structure": {"cell": {"a": 5.846, "b": 6.02, "c": 8.288}, "sites": [["Ni", "4c", 0.25, 0.25, 0.25], ["Sc", "4a", 0, 0, 0], ["Al", "4e", 0, 0.25, 0.626], ["O", "8h", 0, 0.0015, 0.7474], ["O", "8i", 0.2487, 0.25, 0.999]], "relaxed_in": "r²SCAN+U (U = 2.4 eV on Ni)", "starting_structure": "a calculated one from the Alexandria database"}, "ground_state": {"method": "r²SCAN+U", "program": "dft", "energy_above_hull_meV_per_atom": 55, "magnetic_order": "antiferromagnetic"}, "notes_on_the_results": {"notes": ["The second strongest line, at 623 cm⁻¹, is 96% as strong as the strongest, so a small error could make them change places.", "The Born charges, as means over directions and each element's atoms, are 1.82 for Ni, 3.72 for Sc, 3.11 for Al and −2.16 for O."]}, "run_times": {"this_property": ["r²SCAN+U finite-difference Γ-point phonons with their ground state (28 atoms, 36 k-points, spin-polarised): 3.0 min on 16 vCPUs (AMD EPYC).", "r²SCAN+U single point with Berry-phase polarisation, 3 runs (28 atoms, 48 k-points, spin-polarised): 53 to 76 s each on 4 vCPUs (Intel Xeon), summing to 3.1 min.", "r²SCAN+U single point with Berry-phase polarisation, 13 runs (28 atoms, 48 k-points, spin-polarised): 17 to 61 s each on 16 vCPUs (Intel Xeon), summing to 7.3 min.", "HSE06 single point (28 atoms, 8 k-points, spin-polarised): 63 s on 16 vCPUs (Intel Xeon).", "HSE06 DFPT permittivity and Born charges with their ground state (28 atoms, 8 k-points, further k-points of its own for the field's response, spin-polarised): 11 min on 16 vCPUs (Intel Xeon).", "Together these used 6.1 vCPU-hours."]}}